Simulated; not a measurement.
{"material": "amorphous Si₇₇Ca₂₃ oxide", "nominal_atomic_percent": {"Ca": 8.3, "O": 63.9, "Si": 27.8}, "how_its_cells_were_made": "The learned potential PET-MAD-S 1.6 cooled 6 melts of about 101 atoms (starting temperature 3800 to 4300 K) at 83 to 94 K/ps, with its pressure corrected to DFT's, to 45% of their starting temperature, and then to 300 K in a few ps. VASP, in r²SCAN+rVV10 without spin, then relaxed each glass's atoms and volume at 0 K. Springs kept the hot anions from pairing. So fast a quench leaves more disorder than a real glass has, and the composition may really crystallise or unmix.", "cell": "Number 2 of 6. One cell's values scatter about the glass's.", "atoms_in_the_cell": {"Ca": 9, "O": 65, "Si": 28}, "structure": {"method": "A learned potential's quench, last relaxed in r²SCAN+rVV10 by our DFT code.", "cubic_cell_side_angstrom": 11.16, "positions_angstrom": {"Ca": [[4.14, 7.66, 3.64], [10.23, 8.71, 1.62], [5.86, 10.56, 6.85], [10.01, 5.15, 6.34], [0.16, 8.29, 5.05], [7.88, 7.8, 3.73], [5.01, 7.88, 10.29], [7.6, 2.18, 4.97], [0.38, 1.67, 5.73]], "O": [[4.77, 7.54, 5.86], [5.92, 9.16, 3.49], [2.02, 8.66, 7.83], [10.74, 4.36, 8.21], [1.87, 5.88, 3.55], [9.18, 9.53, 7.68], [6.8, 1.51, 7.07], [3.97, 2.43, 3.24], [2.31, 9.01, 4.21], [2.34, 3.19, 1.35], [9.11, 0.36, 2.16], [4.86, 2.37, 0.79], [9.66, 9.53, 3.7], [6.02, 6.22, 3.38], [0.39, 1.19, 1.92], [11.04, 10.8, 8.94], [0.81, 10.49, 5.85], [9.74, 1.64, 0.04], [2.42, 5.3, 11.1], [1.3, 9.91, 1.28], [5.15, 0.42, 4.49], [2.49, 0.0, 8.52], [3.83, 2.28, 5.82], [2.47, 0.58, 4.39], [9.47, 6.25, 10.78], [9.98, 8.66, 10.07], [3.71, 8.33, 1.23], [7.1, 1.51, 11.01], [7.04, 8.34, 6.98], [8.54, 3.35, 6.56], [5.64, 3.91, 4.91], [5.87, 6.34, 8.13], [3.48, 10.28, 6.3], [0.44, 6.87, 9.16], [0.86, 6.31, 5.93], [9.58, 3.03, 2.29], [6.94, 3.84, 8.65], [9.25, 7.6, 5.73], [6.79, 6.78, 10.75], [3.1, 6.65, 9.05], [1.16, 7.43, 1.43], [10.57, 6.96, 3.21], [7.04, 2.67, 2.27], [0.8, 2.0, 8.38], [9.1, 6.97, 8.22], [7.97, 4.96, 1.22], [0.38, 4.97, 1.6], [7.53, 11.07, 4.18], [0.68, 3.84, 5.11], [7.95, 4.43, 3.86], [2.24, 4.12, 8.74], [2.04, 8.59, 10.39], [8.69, 1.99, 8.88], [9.7, 1.06, 4.65], [4.67, 4.76, 9.82], [4.58, 9.5, 8.52], [4.74, 4.14, 7.36], [0.54, 3.52, 10.58], [7.0, 5.99, 5.8], [3.0, 0.7, 1.58], [8.34, 7.62, 1.58], [1.39, 0.8, 10.71], [8.56, 10.79, 9.95], [6.02, 0.29, 1.98], [3.16, 4.85, 5.41]], "Si": [[2.23, 10.28, 5.16], [4.29, 3.84, 5.87], [0.69, 3.57, 8.94], [9.7, 9.97, 9.14], [10.01, 1.61, 1.62], [1.15, 0.6, 9.14], [1.38, 4.24, 0.58], [3.16, 9.84, 7.85], [6.1, 10.71, 3.42], [8.67, 8.09, 7.11], [2.2, 8.55, 0.86], [3.11, 5.13, 9.64], [1.83, 7.67, 9.08], [3.53, 2.22, 1.7], [9.14, 11.03, 3.75], [8.5, 1.23, 10.25], [10.03, 7.08, 9.56], [0.67, 6.28, 2.52], [3.85, 1.41, 4.47], [1.58, 5.18, 5.07], [5.66, 4.77, 8.52], [1.51, 0.35, 1.08], [8.04, 6.46, 0.5], [6.28, 1.7, 1.21], [8.18, 3.86, 2.33], [7.72, 2.68, 7.76], [6.55, 5.19, 4.43], [6.02, 7.05, 6.65]]}}, "density": {"method": "The volume that VASP's r²SCAN+rVV10 gave after the learned potential's quench.", "known_error": "It was 4% from the measured density (root mean square) in 45 oxide glasses and dense films.", "g_per_cm3": 2.61}, "thermal_conductivity": {"method": "Calculated by the harmonic theory of Allen and Feldman, in r²SCAN+rVV10 without spin, by our plane-wave PAW DFT code. That relaxed the cell's atoms again at its volume, to 0.003 eV/Å, and found its force constants by perturbation theory, at 500 eV and Γ. They were interpolated to 4×4×4 wavevectors, with the long-ranged forces of the Born charges. A mode's diffusivity sums its couplings to the others by the heat flux, and we gave that sum's delta function a Gaussian's standard deviation of 1.4 meV, which is four spacings of the lower half of the modes. The modes have Bose–Einstein statistics, and the structure is frozen at every temperature. Anharmonicity, the long free paths of sound waves, any electrons' heat and a film's interfaces are left out.", "known_error": "It usually reads low, and it failed its check on films. For about 55 bulk oxide glasses at room temperature, it gave a median 0.8 of the measured value, and 0.65 to 1.1 for eight in ten. About a quarter of those were measured as diffusivities, which we multiplied by our own heat capacities. For 19 oxide and nitride films the median was 0.8 too, but that range was 0.5 to 1.6, and it predicted the changes between one laboratory's films no better than assuming none. In–Zn and In–Ga–Zn oxides read 0.45 to 0.75, and no oxide of Hf or Zr could be checked. Other temperatures are nearly unchecked, and the cold values can be much lower still, as Si₃N₄'s was at 100 K.", "at_300_k_w_per_m_k": 0.867, "along_x_y_and_z_at_300_k_w_per_m_k": [0.826, 0.998, 0.778], "by_temperature_w_per_m_k": {"100 K": 0.46, "150 K": 0.624, "200 K": 0.734, "250 K": 0.811, "300 K": 0.867, "400 K": 0.945, "500 K": 0.994, "600 K": 1.03}}, "dielectric_response": {"method": "Perturbation theory in r²SCAN+rVV10 by our DFT code, on a shifted 2×2×2 mesh, with the ions' part from the harmonic modes at Γ. One soft mode can dominate that part in a cell.", "known_error": "These weren't themselves checked against measurements. In 356 oxide cells both constants were a median 2% above those of a method in VASP, whose static constant erred by about 25% against measured oxides. That one was 1.6 to 1.8 times too high for five of nine films with much La or Zr, and only 0.4 to 0.6 of the four highest measured constants, those of Nb₂O₅, SrTa₂O₆, LaLuO₃ and a bismuth borate.", "electronic_dielectric_constant": 2.47, "static_dielectric_constant": 6.3, "mean_born_charges_e": {"Ca": 2.35, "O": -1.69, "Si": 3.17}}, "run_times": ["r²SCAN+rVV10 relaxation, perturbation theory with a field and Allen–Feldman sums in our DFT code (102 atoms): 486 s on 16 vCPUs (AMD EPYC)."]}